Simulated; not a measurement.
{"step": "Al(C2H5)* → Al* + C2H5*", "face": "NiAl(100)", "about": "Part of a network of reactions for the thermal atomic layer deposition of NiAl on itself. The slab was cut from the crystal at rev-vdW-DF2's lattice (a = 2.881 Å), and is 8.6 Å thick, with its lowest 57% of atoms held and Al outermost. In rev-vdW-DF2 its surface energy is 26% above that of the lowest face that was tried, (110), at chemical potentials midway between those of the film's equilibria with its two neighbouring solids. In rev-vdW-DF2's tests of this slab with Cl, CO and an adatom, a finer k-mesh than the energies' moved an energy of adsorption by up to 0.02 eV (1.4%), a wider cell (where the site was the same) by 0.007 eV (0.4%), and more held layers by 0.03 eV (1.9%), where the percentages are of those energies' mean size.", "method": "Plane-wave PAW DFT in our DFT code. rev-vdW-DF2 made the structures and vibrations, from starts that learned potentials proposed, and r²SCAN+rVV10, optB88-vdW and RPBE are single points on those structures. optB88-vdW is close kin to rev-vdW-DF2, so their agreement shows little, and RPBE has no dispersion, so it binds large fragments too weakly. A star marks what is adsorbed. Each fragment is alone in its cell on a clean face, where a film that grows is crowded and rough. Energies are electronic, with no zero-point energy unless they say so. The slab is Al48Ni36, with its lowest 48 atoms held, in a cell of 1.00 nm² by 25 Å, with a dipole correction. Its k-mesh is 2×2 shifted for structures and 3×3 shifted for energies, which are extrapolated from a Gaussian smearing of 0.2 eV. Each energy had a search for lower electronic states. rev-vdW-DF2's also tested for a magnet, and the other methods have spin only where it found one. Wavenumbers are with the slab held still, so by the reduced mass the stretch of a bond to one of its atoms is too low, by up to about half where that atom is much the lighter. Reactants and products are each at their lowest found, and apart, from runs that aren't among those timed here. Atoms count as bonded within 1.22 times the sum of their covalent radii plus 0.1 Å, and hollows of different stacking aren't told apart.", "search": "The learned potential PET-MAD began 18 scans and 40 guesses with the bonds half made, and refined the lowest, which it also tried at 24 other places. Another learned potential climbed from 32 copies of the lowest tops. DFT tried 3 of the lowest paths, and a lower one may exist. Moves between sites and conformers are taken to be faster than the step. One calculator jumped between all these structures, which is the likely cause of any warning on its trajectory's energy.", "known_errors": ["Against 15 barriers of small molecules on Ru, Rh, Ir and NiAl, derived from measurements (three are those of functionals that match molecular beams, one of them RPBE), the mean absolute error was 0.41 eV (46% of the mean size) in rev-vdW-DF2, 0.50 (55%) in r²SCAN+rVV10, 0.35 (39%) in optB88-vdW and 0.16 (18%) in RPBE. On average rev-vdW-DF2 put the 7 from the gas 0.56 eV (77%) too low, the 5 splittings on the surface 0.29 eV (31%) too low and the 3 recombinations 0.28 eV (22%) too high. In rev-vdW-DF2, 29 differences between them of over 0.2 eV (0.87 on average) were 58% off, and 86% had the right sign. So rev-vdW-DF2 missed our pass mark (0.2 eV and 25%, with differences under 50% off and 85% right in sign). RPBE met it. Trends between faces are barely tested. No measured case had a halogen, a precursor or a large ligand, or was on Mo or a silicide.", "In all 26 whole reactions that were checked against tabulated enthalpies (of metal halides, carbonyls and RuO₄), all four methods put the way from the gaseous precursor to the film too far uphill, by a mean 1.6 to 1.9 eV a molecule (47% to 57% of the mean size). Their spread doesn't show this error, and how it's shared among the steps is unknown.", "A random 162 steps were searched again on PET-MAD alone, about three times as hard and from another seed. In rev-vdW-DF2 its top was over 0.1 eV lower (about 14% of a typical barrier) in 24, and that much higher in 11. Only 10 of the lower ones were converged saddles that lead to the products, and those were at most 0.5 eV lower.", "As a test of the program alone, VASP made r²SCAN+rVV10 single points on the same structures for 1099 steps of smaller fragments without spin. Its barriers differed from our DFT code's by a mean 0.004 eV (0.6% of their mean size), and by at most 0.03."], "outcome": "The top is a saddle that was converged on DFT's forces, with a negative curvature along its mode. DFT relaxations from its two sides gave the structures before and after it. Those could stop at 0.05 eV/Å, so either may be a shelf and no true minimum.", "top_above_the_reactants_eV": {"rev-vdW-DF2": 0.66, "r²SCAN+rVV10": 0.71, "optB88-vdW": 0.71, "RPBE": 1.06, "range": "0.40 eV, 51% of their mean size (0.05 eV without RPBE)"}, "reaction_energy_eV": {"rev-vdW-DF2": -0.29, "r²SCAN+rVV10": -0.33, "optB88-vdW": -0.28, "RPBE": 0.02, "range": "0.35 eV, 152% of their mean size (0.05 eV without RPBE)", "signs": "too near zero to tell"}, "rates": {"about": "By transition-state theory, at kT/h over the highest in free energy of the top and the two sides, with no tunnelling, diffusion or count of equivalent paths. Where two fragments meet, a constant is per site, and is to be multiplied by both coverages. The adsorbate's atoms vibrate harmonically on a rigid slab, with imaginary modes and those under 50 cm⁻¹ raised to that, which understates the entropy of what is loosely bound.", "°C": [200, 300, 400], "forward": {"rev-vdW-DF2_zero_point_change_to_the_top_eV": -0.05, "rev-vdW-DF2_prefactor_over_the_top_at_300_°C_per_s": "8.4e+11", "log10_rate_constant_per_s": {"rev-vdW-DF2": [5.4, 6.5, 7.3], "r²SCAN+rVV10": [4.9, 6.1, 7.0], "optB88-vdW": [4.9, 6.1, 7.0], "RPBE": [1.1, 3.0, 4.3], "range": [4.3, 3.5, 3.0], "range_without_RPBE": [0.5, 0.4, 0.3]}}, "backward": {"rev-vdW-DF2_zero_point_change_to_the_top_eV": -0.03, "rev-vdW-DF2_prefactor_over_the_top_at_300_°C_per_s": "2.4e+12", "log10_rate_constant_per_s": {"rev-vdW-DF2": [2.6, 4.3, 5.5], "r²SCAN+rVV10": [1.6, 3.5, 4.9], "optB88-vdW": [2.1, 3.9, 5.2], "RPBE": [1.5, 3.5, 4.8], "range": [1.1, 0.8, 0.7], "range_without_RPBE": [1.0, 0.8, 0.6]}}}, "in_rev-vdW-DF2": {"apart": {"Al(C2H5)*": "Al to 4 Al", "Al*": "Al to 4 Al", "C2H5*": "C to 1 Al"}, "along_the_path": {"before": {"eV_against_the_top_on_the_structures_mesh": -0.02, "parting_Al1–C2_Å": 2.26, "bonded": "Al to 4 Al; C to 1 Al"}, "top": {"eV_against_the_top_on_the_structures_mesh": 0.0, "parting_Al1–C2_Å": 2.7, "bonded": "Al to 4 Al; C to 1 Al"}, "after": {"eV_against_the_top_on_the_structures_mesh": -0.01, "parting_Al1–C2_Å": 3.03, "bonded": "Al to 4 Al; C to 1 Al"}}, "at_the_top": {"bonds_to_the_slab_Å": {"Al1–Al(s)": [2.61, 2.62, 2.63, 2.75], "C2–Al(s)": [2.09]}, "own_bonds_Å": {"C2–H3": 1.11, "C2–H4": 1.11, "C2–C5": 1.53, "C5–H6": 1.1, "C5–H7": 1.1, "C5–H8": 1.11}, "bader_charge_e": -0.67, "bader_charges_e": {"Al1": 0.12, "C2": -0.65, "H3": -0.02, "H4": -0.07, "C5": 0.02, "H6": -0.01, "H7": 0.0, "H8": -0.06}, "work_function_eV": {"clean": 4.22, "with_it": 4.05}, "largest_move_of_a_slab_atom_Å": 0.18, "wavenumbers_cm-1": "8i 65 101 164 195 208 219 231 388 515 854 928 984 1146 1173 1343 1355 1408 1434 2801 2828 2842 2934 2972", "structure_Å": "Al1 0.00 0.00 1.71; C2 2.61 0.45 2.23; H3 3.51 -0.21 2.26; H4 1.92 -0.09 2.91; C5 2.93 1.80 2.87; H6 2.08 2.50 2.80; H7 3.21 1.71 3.93; H8 3.80 2.29 2.38; Al(s) -0.18 2.05 0.10; Al(s) 2.24 0.44 0.18; Al(s) -1.91 -0.42 -0.03; Al(s) 0.59 -1.98 0.09"}}, "run_times": ["a search for a fragment's poses with the learned potential PET-MAD (92 atoms): 707 s on 16 vCPUs (Intel Xeon).", "a search for a step's saddles with the learned potential PET-MAD (92 atoms): 1,214 s on 16 vCPUs (AMD EPYC).", "rev-vdW-DF2 search for a saddle and its ends in our DFT code, with the learned potential PET-MAD choosing the steps, 2 runs (92 atoms): 290 to 679 s each on 16 vCPUs (Intel Xeon).", "rev-vdW-DF2 relaxation of a slab in our DFT code (84 atoms): 53 s on 16 vCPUs (Intel Xeon).", "rev-vdW-DF2 single point on a slab in our DFT code, with a search for lower electronic states, 3 runs (84 to 92 atoms): 25 to 516 s each on 16 vCPUs (AMD EPYC, Intel Xeon).", "r²SCAN+rVV10 single point on a slab in our DFT code, with a search for lower electronic states, 2 runs (84 to 92 atoms): 130 to 214 s each on 16 vCPUs (AMD EPYC, Intel Xeon).", "optB88-vdW single point on a slab in our DFT code, with a search for lower electronic states, 2 runs (84 to 92 atoms): 37 to 208 s each on 16 vCPUs (AMD EPYC, Intel Xeon).", "RPBE single point on a slab in our DFT code, with a search for lower electronic states, 2 runs (84 to 92 atoms): 29 to 58 s each on 16 vCPUs (AMD EPYC, Intel Xeon).", "searches for saddles and their ends with a learned potential, and not DFT (92 atoms): 6 s on one shared H100.", "rev-vdW-DF2 force constants of an adsorbate by finite differences in our DFT code, 2 runs (92 atoms): 276 to 397 s each on 16 vCPUs (AMD EPYC)."]}